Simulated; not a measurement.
{"material": "GaAs₀.₇₅P₀.₂₅/Si₀.₁₂₅Ge₀.₈₇₅ on Ge(110)", "family": "junctions between semiconductors of different families", "design": {"substrate": "Ge", "face": "110", "first": "GaAs0.75P0.25", "second": "Si0.125Ge0.875"}, "junction": "GaAs₀.₇₅P₀.₂₅/Si₀.₁₂₅Ge₀.₈₇₅ on Ge(110)", "substrate": "Ge", "face": "110", "method": "VASP. Each layer is strained to the substrate's lattice and relaxed in r²SCAN+rVV10. Its band edges are HSE06's, plus the shift that spin–orbit coupling gives the valence edge in r²SCAN. A superlattice of the two, relaxed in r²SCAN, lines them up. An alloy's conduction edge is the centre of its lowest unfolded valley. Its valence edge comes from the centre of its cell's three top levels, split again by the standard three-band formula, with its parents' calculated splitting under this strain and the cell's own strength of spin–orbit coupling.", "check_against_measurements": {"summary": "Against 14 measured junctions between families, the barrier for holes missed by 0.38 eV on average and by up to 0.75. Ten have germanium or its tin alloy as one side, six of them from one laboratory, and all ten steps came out too large in size. Only two join a III–V to a II–VI, and both came out about 0.2 eV too small. The other two, with silicon and copper chloride, came out 0.6 eV too small, and silicon-rich layers were left out of these rules after that was seen. Ten were measured on (001), where the offset depends on the interface's make-up, and all were calculated on (110). Barriers for electrons missed by 0.34 on average, their changes were no better than predicting none, and the gaps weren't scored.", "properties": {"barrier for holes": {"bar": "missed, with values 0.38 eV off on average against a bar of 0.34, though its error in a change is 0.17 where predicting no change has 0.49", "least_change_taken_as_resolved": "0.65 eV"}}, "failed": {"barrier for electrons": "an error in a change of 0.34 eV, against a bar of 0.17 and 0.33 for predicting no change"}}, "limits": "The atoms are at rest and the interfaces abrupt. Each layer is taken as coherent and uniform, whether or not it could be grown so. This method's gaps are mostly too small, by up to about 0.3 eV in cubic III–V compounds, 0.5 in cubic II–VI ones and 0.9 in ZnO, so it can close a narrow gap that is really open. Real interfaces between families mix and dope each other, which is left out. Against the centre of the top levels in cells of 256 atoms, in r²SCAN without spin–orbit coupling, an alloy's valence edge was mostly within 0.04 eV, but up to 0.12 too low in alloys of very unlike anions, whose highest, partly localised level lay up to 0.18 above it. The small cell also mixes the valleys, so the conduction edge can lie 0.3 eV above the cell's lowest level, and is then uncertain by about 0.1.", "definition": "A barrier is the step in energy that a carrier meets in passing from the first layer into the second, as the mean of the superlattice's two interfaces. For electrons it is the second layer's conduction edge less the first's, and for holes the first layer's valence edge less the second's.", "barriers_eV": {"HSE06": {"electrons": -0.13, "holes": -0.568}, "HSE06 with spin–orbit coupling": {"electrons": -0.13, "holes": -0.575}}, "alignment_as_calculated": "of type I, with both carriers in the second layer, though its smaller barrier is near enough to zero for the method's error to change the type", "first_layer": {"material": "GaAs0.75P0.25", "cell": "one special quasirandom structure of 32 atoms", "unstrained_a_by_Vegards_law_A": 5.597, "mean_strain_in_plane_percent": 0.95, "strain_along_growth_axis_percent": -0.54, "mean_tensile_stress_in_plane_GPa": 1.6, "mean_bond_lengths_A": {"Ga–As": 2.451, "Ga–P": 2.386}, "band_gap_eV": {"HSE06": 1.536, "HSE06 with spin–orbit coupling": 1.472}, "HSE06_valleys_above_conduction_edge_eV": {"Γ": [0.0], "L": [0.19, 0.19, 0.34, 0.34], "Δ": [0.44, 0.45, 0.47], "X": [0.48, 0.48, 0.47]}, "splitting_of_top_two_valence_bands_from_its_parents_under_this_strain_eV": 0.075, "small_cells_own_highest_level_above_the_valence_edge_eV": 0.005, "structure_before_relaxing": {"cell_A": [[7.99, 0.0, 0.0], [0.0, 11.3, 0.0], [0.0, 0.0, 7.871]], "symbols": ["Ga", "As", "Ga", "As", "Ga", "As", "Ga", "As", "Ga", "As", "Ga", "As", "Ga", "P", "Ga", "As", "Ga", "As", "Ga", "As", "Ga", "P", "Ga", "P", "Ga", "As", "Ga", "As", "Ga", "P", "Ga", "As"], "positions_A": [[0.0, 0.0, 0.984], [0.0, 1.412, 2.952], [1.998, 2.825, 2.952], [1.998, 4.238, 0.984], [0.0, 0.0, 4.919], [0.0, 1.412, 6.887], [1.998, 2.825, 6.887], [1.998, 4.238, 4.919], [0.0, 5.65, 0.984], [0.0, 7.062, 2.952], [1.998, 8.475, 2.952], [1.998, 9.888, 0.984], [0.0, 5.65, 4.919], [0.0, 7.062, 6.887], [1.998, 8.475, 6.887], [1.998, 9.888, 4.919], [3.995, 0.0, 0.984], [3.995, 1.412, 2.952], [5.993, 2.825, 2.952], [5.993, 4.238, 0.984], [3.995, 0.0, 4.919], [3.995, 1.412, 6.887], [5.993, 2.825, 6.887], [5.993, 4.238, 4.919], [3.995, 5.65, 0.984], [3.995, 7.062, 2.952], [5.993, 8.475, 2.952], [5.993, 9.888, 0.984], [3.995, 5.65, 4.919], [3.995, 7.062, 6.887], [5.993, 8.475, 6.887], [5.993, 9.888, 4.919]]}, "structure_after_relaxing": {"cell_A": [[7.99, 0.0, 0.0], [0.0, 11.3, 0.0], [0.0, 0.0, 7.873]], "symbols": ["Ga", "As", "Ga", "As", "Ga", "As", "Ga", "As", "Ga", "As", "Ga", "As", "Ga", "P", "Ga", "As", "Ga", "As", "Ga", "As", "Ga", "P", "Ga", "P", "Ga", "As", "Ga", "As", "Ga", "P", "Ga", "As"], "positions_A": [[-0.007, -0.007, 0.974], [-0.008, 1.43, 2.96], [1.999, 2.843, 2.954], [2.005, 4.256, 0.961], [0.001, -0.018, 4.932], [-0.006, 1.434, 6.882], [2.046, 2.786, 6.885], [2.004, 4.258, 4.942], [-0.003, 5.671, 0.929], [-0.008, 7.055, 2.96], [2.005, 8.47, 2.959], [2.005, 9.88, 0.96], [-0.048, 5.631, 4.975], [-0.008, 7.054, 6.88], [1.998, 8.385, 6.879], [2.006, 9.881, 4.943], [4.002, 0.03, 0.931], [4.002, 1.43, 2.958], [5.99, 2.879, 3.0], [5.986, 4.254, 0.965], [3.995, 0.022, 4.972], [4.003, 1.43, 6.881], [5.948, 2.822, 6.848], [5.984, 4.253, 4.946], [3.998, 5.68, 0.938], [4.003, 7.055, 2.96], [5.985, 8.482, 2.952], [5.985, 9.882, 0.959], [4.041, 5.642, 4.967], [4.003, 7.054, 6.881], [5.992, 8.394, 6.888], [5.985, 9.882, 4.944]]}}, "second_layer": {"material": "Si0.125Ge0.875", "cell": "one special quasirandom structure of 32 atoms", "unstrained_a_by_Vegards_law_A": 5.623, "mean_strain_in_plane_percent": 0.48, "strain_along_growth_axis_percent": -0.28, "mean_tensile_stress_in_plane_GPa": 0.9, "mean_bond_lengths_A": {"Ge–Ge": 2.45, "Si–Ge": 2.412, "Si–Si": 2.372}, "band_gap_eV": {"HSE06": 0.837, "HSE06 with spin–orbit coupling": 0.767}, "HSE06_valleys_above_conduction_edge_eV": {"L": [0.02, 0.0, 0.09, 0.09], "Δ": [0.16, 0.16, 0.18], "X": [0.32, 0.29, 0.28], "Γ": [0.31]}, "splitting_of_top_two_valence_bands_from_its_parents_under_this_strain_eV": 0.04, "small_cells_own_highest_level_above_the_valence_edge_eV": 0.006, "structure_before_relaxing": {"cell_A": [[7.99, 0.0, 0.0], [0.0, 11.3, 0.0], [0.0, 0.0, 7.929]], "symbols": ["Si", "Si", "Ge", "Ge", "Ge", "Ge", "Ge", "Si", "Ge", "Ge", "Ge", "Ge", "Ge", "Ge", "Ge", "Si", "Ge", "Ge", "Ge", "Ge", "Ge", "Ge", "Ge", "Ge", "Ge", "Ge", "Ge", "Ge", "Ge", "Ge", "Ge", "Ge"], "positions_A": [[0.0, 0.0, 0.991], [0.0, 1.412, 2.973], [1.998, 2.825, 2.973], [1.998, 4.238, 0.991], [0.0, 0.0, 4.956], [0.0, 1.412, 6.938], [1.998, 2.825, 6.938], [1.998, 4.238, 4.956], [0.0, 5.65, 0.991], [0.0, 7.062, 2.973], [1.998, 8.475, 2.973], [1.998, 9.888, 0.991], [0.0, 5.65, 4.956], [0.0, 7.062, 6.938], [1.998, 8.475, 6.938], [1.998, 9.888, 4.956], [3.995, 0.0, 0.991], [3.995, 1.412, 2.973], [5.993, 2.825, 2.973], [5.993, 4.238, 0.991], [3.995, 0.0, 4.956], [3.995, 1.412, 6.938], [5.993, 2.825, 6.938], [5.993, 4.238, 4.956], [3.995, 5.65, 0.991], [3.995, 7.062, 2.973], [5.993, 8.475, 2.973], [5.993, 9.888, 0.991], [3.995, 5.65, 4.956], [3.995, 7.062, 6.938], [5.993, 8.475, 6.938], [5.993, 9.888, 4.956]]}, "structure_after_relaxing": {"cell_A": [[7.99, 0.0, 0.0], [0.0, 11.3, 0.0], [0.0, 0.0, 7.93]], "symbols": ["Si", "Si", "Ge", "Ge", "Ge", "Ge", "Ge", "Si", "Ge", "Ge", "Ge", "Ge", "Ge", "Ge", "Ge", "Si", "Ge", "Ge", "Ge", "Ge", "Ge", "Ge", "Ge", "Ge", "Ge", "Ge", "Ge", "Ge", "Ge", "Ge", "Ge", "Ge"], "positions_A": [[0.005, 0.026, 1.017], [0.008, 1.393, 2.956], [1.965, 2.816, 2.996], [1.993, 4.234, 0.995], [0.028, -0.003, 4.929], [0.009, 1.393, 6.957], [1.991, 2.84, 6.915], [1.989, 4.227, 4.951], [0.005, 5.654, 0.991], [0.009, 7.066, 2.982], [1.994, 8.502, 2.997], [1.966, 9.92, 0.996], [0.028, 5.624, 4.956], [0.009, 7.066, 6.93], [1.989, 8.508, 6.917], [1.993, 9.896, 4.952], [3.99, 0.004, 0.992], [3.986, 1.416, 2.982], [6.024, 2.786, 2.974], [5.997, 4.233, 0.995], [3.967, -0.025, 4.956], [3.985, 1.416, 6.931], [5.997, 2.809, 6.938], [6.002, 4.227, 4.952], [3.99, 5.648, 0.995], [3.986, 7.071, 2.978], [5.997, 8.472, 2.975], [6.024, 9.919, 0.996], [3.968, 5.618, 4.952], [3.986, 7.072, 6.934], [6.002, 8.478, 6.939], [5.997, 9.896, 4.953]]}}, "superlattice_before_relaxing": {"cell_A": [[7.99, 0.0, 0.0], [0.0, 11.3, 0.0], [0.0, 0.0, 31.606]], "symbols": ["Ga", "As", "Ga", "As", "Ga", "As", "Ga", "As", "Ga", "As", "Ga", "As", "Ga", "P", "Ga", "As", "Ga", "As", "Ga", "As", "Ga", "P", "Ga", "P", "Ga", "As", "Ga", "As", "Ga", "P", "Ga", "As", "Ga", "As", "Ga", "As", "Ga", "As", "Ga", "As", "Ga", "As", "Ga", "As", "Ga", "P", "Ga", "As", "Ga", "As", "Ga", "As", "Ga", "P", "Ga", "P", "Ga", "As", "Ga", "As", "Ga", "P", "Ga", "As", "Si", "Si", "Ge", "Ge", "Ge", "Ge", "Ge", "Si", "Ge", "Ge", "Ge", "Ge", "Ge", "Ge", "Ge", "Si", "Ge", "Ge", "Ge", "Ge", "Ge", "Ge", "Ge", "Ge", "Ge", "Ge", "Ge", "Ge", "Ge", "Ge", "Ge", "Ge", "Si", "Si", "Ge", "Ge", "Ge", "Ge", "Ge", "Si", "Ge", "Ge", "Ge", "Ge", "Ge", "Ge", "Ge", "Si", "Ge", "Ge", "Ge", "Ge", "Ge", "Ge", "Ge", "Ge", "Ge", "Ge", "Ge", "Ge", "Ge", "Ge", "Ge", "Ge"], "positions_A": [[7.984, 11.293, 0.974], [7.983, 1.43, 2.96], [1.999, 2.843, 2.954], [2.005, 4.256, 0.961], [0.001, 11.282, 4.932], [7.985, 1.434, 6.882], [2.046, 2.786, 6.885], [2.004, 4.258, 4.942], [7.988, 5.671, 0.929], [7.982, 7.055, 2.96], [2.005, 8.47, 2.959], [2.005, 9.88, 0.96], [7.943, 5.631, 4.975], [7.982, 7.054, 6.88], [1.998, 8.385, 6.879], [2.006, 9.881, 4.943], [4.002, 0.03, 0.931], [4.002, 1.43, 2.958], [5.99, 2.879, 3.0], [5.986, 4.254, 0.965], [3.995, 0.022, 4.972], [4.003, 1.43, 6.881], [5.948, 2.822, 6.848], [5.984, 4.253, 4.946], [3.998, 5.68, 0.938], [4.003, 7.055, 2.96], [5.985, 8.482, 2.952], [5.985, 9.882, 0.959], [4.041, 5.642, 4.967], [4.003, 7.054, 6.881], [5.992, 8.394, 6.888], [5.985, 9.882, 4.944], [7.984, 11.293, 8.847], [7.983, 1.43, 10.833], [1.999, 2.843, 10.827], [2.005, 4.256, 8.834], [0.001, 11.282, 12.804], [7.985, 1.434, 14.755], [2.046, 2.786, 14.758], [2.004, 4.258, 12.815], [7.988, 5.671, 8.802], [7.982, 7.055, 10.833], [2.005, 8.47, 10.832], [2.005, 9.88, 8.833], [7.943, 5.631, 12.847], [7.982, 7.054, 14.752], [1.998, 8.385, 14.752], [2.006, 9.881, 12.816], [4.002, 0.03, 8.804], [4.002, 1.43, 10.831], [5.99, 2.879, 10.873], [5.986, 4.254, 8.838], [3.995, 0.022, 12.845], [4.003, 1.43, 14.754], [5.948, 2.822, 14.72], [5.984, 4.253, 12.819], [3.998, 5.68, 8.811], [4.003, 7.055, 10.833], [5.985, 8.482, 10.824], [5.985, 9.882, 8.832], [4.041, 5.642, 12.84], [4.003, 7.054, 14.754], [5.992, 8.394, 14.761], [5.985, 9.882, 12.817], [0.005, 0.026, 16.763], [0.008, 1.393, 18.702], [1.965, 2.816, 18.742], [1.993, 4.234, 16.741], [0.028, 11.297, 20.675], [0.009, 1.393, 22.703], [1.991, 2.84, 22.661], [1.989, 4.227, 20.697], [0.005, 5.654, 16.737], [0.009, 7.066, 18.728], [1.994, 8.502, 18.743], [1.966, 9.92, 16.742], [0.028, 5.624, 20.702], [0.009, 7.066, 22.676], [1.989, 8.508, 22.662], [1.993, 9.896, 20.698], [3.99, 0.004, 16.738], [3.986, 1.416, 18.727], [6.024, 2.786, 18.72], [5.997, 4.233, 16.741], [3.967, 11.275, 20.702], [3.985, 1.416, 22.677], [5.997, 2.809, 22.683], [6.002, 4.227, 20.697], [3.99, 5.648, 16.741], [3.986, 7.071, 18.724], [5.997, 8.472, 18.721], [6.024, 9.919, 16.742], [3.968, 5.618, 20.697], [3.986, 7.072, 22.68], [6.002, 8.478, 22.685], [5.997, 9.896, 20.699], [0.005, 0.026, 24.693], [0.008, 1.393, 26.632], [1.965, 2.816, 26.672], [1.993, 4.234, 24.671], [0.028, 11.297, 28.605], [0.009, 1.393, 30.633], [1.991, 2.84, 30.591], [1.989, 4.227, 28.627], [0.005, 5.654, 24.667], [0.009, 7.066, 26.658], [1.994, 8.502, 26.673], [1.966, 9.92, 24.672], [0.028, 5.624, 28.632], [0.009, 7.066, 30.606], [1.989, 8.508, 30.592], [1.993, 9.896, 28.628], [3.99, 0.004, 24.668], [3.986, 1.416, 26.657], [6.024, 2.786, 26.65], [5.997, 4.233, 24.671], [3.967, 11.275, 28.632], [3.985, 1.416, 30.606], [5.997, 2.809, 30.613], [6.002, 4.227, 28.627], [3.99, 5.648, 24.671], [3.986, 7.071, 26.654], [5.997, 8.472, 26.651], [6.024, 9.919, 24.672], [3.968, 5.618, 28.627], [3.986, 7.072, 30.61], [6.002, 8.478, 30.615], [5.997, 9.896, 28.629]]}, "superlattice_after_relaxing": {"cell_A": [[7.99, 0.0, 0.0], [0.0, 11.3, 0.0], [0.0, 0.0, 31.606]], "symbols": ["Ga", "As", "Ga", "As", "Ga", "As", "Ga", "As", "Ga", "As", "Ga", "As", "Ga", "P", "Ga", "As", "Ga", "As", "Ga", "As", "Ga", "P", "Ga", "P", "Ga", "As", "Ga", "As", "Ga", "P", "Ga", "As", "Ga", "As", "Ga", "As", "Ga", "As", "Ga", "As", "Ga", "As", "Ga", "As", "Ga", "P", "Ga", "As", "Ga", "As", "Ga", "As", "Ga", "P", "Ga", "P", "Ga", "As", "Ga", "As", "Ga", "P", "Ga", "As", "Si", "Si", "Ge", "Ge", "Ge", "Ge", "Ge", "Si", "Ge", "Ge", "Ge", "Ge", "Ge", "Ge", "Ge", "Si", "Ge", "Ge", "Ge", "Ge", "Ge", "Ge", "Ge", "Ge", "Ge", "Ge", "Ge", "Ge", "Ge", "Ge", "Ge", "Ge", "Si", "Si", "Ge", "Ge", "Ge", "Ge", "Ge", "Si", "Ge", "Ge", "Ge", "Ge", "Ge", "Ge", "Ge", "Si", "Ge", "Ge", "Ge", "Ge", "Ge", "Ge", "Ge", "Ge", "Ge", "Ge", "Ge", "Ge", "Ge", "Ge", "Ge", "Ge"], "positions_A": [[7.99, 11.289, 0.946], [7.979, 1.349, 2.987], [1.998, 2.748, 2.969], [1.997, 4.202, 0.991], [-0.0, 11.205, 4.956], [7.984, 1.358, 6.909], [2.045, 2.713, 6.896], [2.005, 4.184, 4.949], [7.992, 5.637, 0.965], [7.979, 6.97, 3.015], [2.001, 8.372, 2.973], [1.999, 9.851, 1.008], [7.943, 5.555, 5.017], [7.983, 6.982, 6.912], [1.997, 8.314, 6.893], [2.007, 9.804, 4.95], [3.995, -0.004, 0.973], [4.006, 1.352, 3.016], [5.991, 2.795, 3.03], [5.993, 4.204, 1.011], [3.995, -0.054, 5.012], [4.003, 1.355, 6.914], [5.947, 2.747, 6.867], [5.984, 4.18, 4.969], [3.993, 5.636, 0.951], [4.006, 6.97, 2.997], [5.989, 8.395, 2.961], [5.991, 9.854, 0.991], [4.041, 5.57, 5.003], [4.002, 6.982, 6.912], [5.993, 8.322, 6.901], [5.983, 9.805, 4.953], [7.984, 11.222, 8.879], [7.982, 1.359, 10.873], [1.999, 2.773, 10.839], [2.004, 4.182, 8.844], [-0.0, 11.195, 12.84], [7.981, 1.371, 14.799], [2.051, 2.748, 14.807], [2.002, 4.178, 12.828], [7.988, 5.598, 8.829], [7.982, 6.984, 10.855], [2.004, 8.396, 10.842], [2.005, 9.808, 8.844], [7.942, 5.552, 12.862], [7.98, 7.003, 14.75], [1.991, 8.358, 14.808], [2.008, 9.799, 12.826], [4.0, -0.043, 8.831], [4.002, 1.36, 10.852], [5.989, 2.807, 10.876], [5.986, 4.182, 8.848], [3.995, -0.06, 12.854], [4.005, 1.375, 14.746], [5.941, 2.797, 14.752], [5.985, 4.174, 12.814], [3.997, 5.607, 8.838], [4.002, 6.982, 10.861], [5.986, 8.408, 10.832], [5.985, 9.811, 8.843], [4.041, 5.566, 12.869], [4.006, 7.014, 14.773], [6.0, 8.379, 14.818], [5.982, 9.801, 12.822], [0.001, 0.041, 16.776], [0.012, 1.468, 18.675], [1.963, 2.905, 18.735], [2.004, 4.266, 16.701], [0.028, 11.375, 20.651], [0.009, 1.468, 22.677], [1.991, 2.915, 22.652], [1.989, 4.299, 20.69], [0.003, 5.685, 16.708], [0.012, 7.153, 18.681], [1.997, 8.597, 18.741], [1.962, 9.931, 16.689], [0.029, 5.698, 20.659], [0.01, 7.139, 22.641], [1.99, 8.583, 22.652], [1.991, 9.975, 20.695], [3.995, 0.035, 16.701], [3.983, 1.498, 18.675], [6.027, 2.867, 18.694], [5.988, 4.27, 16.686], [3.968, 11.351, 20.66], [3.985, 1.491, 22.643], [5.998, 2.884, 22.669], [6.002, 4.297, 20.678], [3.993, 5.697, 16.737], [3.984, 7.163, 18.697], [5.995, 8.559, 18.718], [6.03, 9.936, 16.702], [3.967, 5.688, 20.662], [3.987, 7.144, 22.647], [6.002, 8.553, 22.674], [6.0, 9.973, 20.694], [0.005, 0.102, 24.662], [0.008, 1.47, 26.592], [1.964, 2.89, 26.66], [1.994, 4.31, 24.66], [0.029, 11.386, 28.559], [0.014, 1.441, 30.597], [1.996, 2.875, 30.534], [1.99, 4.316, 28.608], [0.006, 5.731, 24.638], [0.009, 7.142, 26.632], [1.994, 8.579, 26.664], [1.965, 9.996, 24.661], [0.029, 5.712, 28.613], [0.013, 7.097, 30.626], [1.995, 8.533, 30.537], [1.992, 9.986, 28.615], [3.99, 0.08, 24.639], [3.986, 1.492, 26.631], [6.025, 2.863, 26.643], [5.997, 4.309, 24.659], [3.967, 11.362, 28.611], [3.981, 1.445, 30.625], [5.994, 2.837, 30.573], [6.001, 4.316, 28.623], [3.99, 5.724, 24.641], [3.987, 7.149, 26.622], [5.997, 8.549, 26.642], [6.025, 9.995, 24.661], [3.966, 5.702, 28.593], [3.982, 7.095, 30.607], [5.994, 8.493, 30.554], [5.999, 9.985, 28.618]]}, "run_times": ["r²SCAN+rVV10 relaxation of a strained layer in VASP, 2 runs (32 atoms): 1,186 to 2,198 s each on 16 vCPUs (AMD EPYC, Intel Xeon).", "r²SCAN and HSE06 levels of a strained layer in VASP, 2 runs (32 atoms): 1,973 to 4,660 s each on 16 vCPUs (AMD EPYC).", "r²SCAN levels of a strained layer, without and with spin–orbit coupling, in VASP, 2 runs (32 atoms): 491 to 1,088 s each on 16 vCPUs (AMD EPYC).", "r²SCAN relaxation of the superlattice in VASP (128 atoms): 1,748 s on 60 vCPUs (AMD EPYC)."]}